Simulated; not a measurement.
{"formula": "Ti6C3N2", "space_group": "C2/m", "property": "surface energy and work function", "of": {"face": "(0 0 1)", "terminations": ["2 N, with 3 Ti at 1.27 Å beneath it as cut", "3 Ti, with 3 C at 1.20 Å beneath it as cut"]}, "method": {"name": "r²SCAN on a slab", "program": "dft", "known_error": "In our r²SCAN tests, work functions were 0.2 eV too low on average and up to 0.7 (37 faces of 16 crystals), and five elements' mean surface energies within 21% of measurement; compounds' are untested."}, "notes": ["The surface stress is rough: in our test on one face of a metal, it went from 0.8 to 1.9 N/m with the mesh and the thickness.", "The cut breaks 37.5 Ti–Ti (2.94 to 3.16 Å) and 25.0 Ti–N (2.11 to 2.15 Å) bonds per nm², for the two new faces together.", "The slab's two sides differ, so its energy and stress are their means, and any pair of numbers is in the order of the terminations.", "The slab is bare and stoichiometric. A learned potential (PET-OMat) chose its cut and starting positions, from which r²SCAN relaxed it, with its middle held. A reconstruction may have been missed, and no other thickness was tried."], "values": {"mean_surface_energy_J_per_m2": 3.24, "work_function_eV": [5.77, 4.73], "mean_tensile_surface_stress_averaged_over_directions_N_per_m": -1.8, "outer_atoms_move_out_from_slab_middle_A": [{"N": -0.26}, {"Ti": -0.07}]}, "structure": {"cell": {"a": 5.277, "b": 9.104, "c": 5.239, "beta": 109.65}, "sites": [["Ti", "4i", 0.2359, 0, 0.7644], ["Ti", "8j", 0.2379, 0.1766, 0.2466], ["C", "2a", 0, 0, 0], ["C", "4g", 0, 0.3344, 0], ["N", "4h", 0, 0.1669, 0.5]], "relaxed_in": "r²SCAN", "starting_structure": "a guess, made by putting other elements into another crystal's structure, and relaxing or resizing it with learned potentials", "slab": {"atoms": 33, "thickness_A": 14.8, "surface_cell": {"a": 5.26, "b": 5.26, "gamma": 119.8}}}, "ground_state": {"method": "r²SCAN", "program": "dft", "energy_above_hull_meV_per_atom": 0, "magnetic_order": "none"}, "notes_on_the_results": {"notes": ["Another cut of this face gives 2.87 J/m²."]}, "run_times": {"this_property": ["The learned potential PET-OMat, first guess at the structure, which DFT may not use (11 atoms): 7 s on 4 vCPUs (Intel Xeon).", "The learned potential PET-OMat, screening and relaxations of candidate slabs, 3 runs (at most 112 atoms): from 51 s (1 face) to 5.3 min (17 faces) on 16 vCPUs, summing to 7.0 min.", "r²SCAN relaxation in a fixed cell, 4 runs (cell with vacuum): from 33 s (55 atoms, 30 k-points, 5 steps) to 80 s (55 atoms, 24 k-points, 5 steps) on 16 vCPUs, summing to 3.3 min.", "r²SCAN single point, 7 runs: from 9 s (11 atoms, 1,694 k-points) to 2.2 min (33 atoms, 121 k-points, cell with vacuum) on 16 vCPUs, summing to 6.3 min.", "Together these used 4.5 vCPU-hours.", "These runs were for 4 cuts of its faces together."]}}